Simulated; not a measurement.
{"material": "amorphous Ca₀.₉B₀.₁O₁.₀₅ on GaN", "family": "amorphous insulators on GaN and silicon carbide", "design": {"channel": "GaN", "host": "Ca", "guest": "B", "share": 0.1, "nitrogen": 0}, "what": "one periodic stack of amorphous Ca₀.₉B₀.₁O₁.₀₅ and GaN(0001), with two interfaces", "formula": "Ca53Ga120B6H18N120O71", "method": "Quenched from the melt with the learned potential PET-MAD, and partly relaxed in r²SCAN with the channel's inner planes held. The barriers use this stack's line-up, HSE06 edges for the channel, and dielectric-dependent PBE0 edges for the vibrating glass. The channel is two mirrored halves, whose backs are capped with hydrogen and face each other across a gap.", "check_against_measurements": {"summary": "Barriers for holes were compared with 18 photoemission values from three groups, mostly of simple oxides on GaN. A change of insulator within one group's values was 0.63 eV off, against 1.03 eV for predicting no change, but among the metal oxides alone it was hardly better than predicting no change. Barriers for electrons failed the same check (1.6 eV off, no better than no change), and oxynitrides, the interface's own dipole and the other properties are unchecked.", "properties": {"barrier for holes": {"bar": "missed, with an error in a change of 0.63 eV, where 0.5 was allowed and predicting no change gives 1.03", "least_change_taken_as_resolved": "0.65 eV"}}, "failed": {"barrier for electrons": "an error in a change of 1.63 eV, against a bar of 0.50 and 1.60 for predicting no change"}}, "known_limit": "Against 12 measured cases on GaN and SiC, ten of this method's conduction edges were within about 0.8 eV, as often high as low. MgO's was about 3 eV too low, and that of an oxide of Al and Ti 1.5 eV too high. So a change in the barrier for electrons between insulators was no better than predicting none.", "caveats": ["By our own rule, a cell is partly crystallised if its cations' strongest Bragg peak is over half a perfect crystal's. Glassy ones have 0.15 to 0.4 of it, and some lie between.", "The hybrid's gaps of these glasses can miss those of real films by about 2 eV either way. Silica's is 9.9 eV against a measured 8.9 (Afanas'ev and Stesmans, 2000), and MgO's barriers on GaN are 2.3 eV for holes and 0.1 for electrons, against a measured 1.2 and 2.8 (Supardan and colleagues, 2019)."], "quench_ps": 13.8, "partly_crystallised": false, "strongest_bragg_peak_of_the_cations": 0.347, "barriers_ev": {"electrons": 2.536, "holes": -0.494}, "r2scan_gap_at_one_k_point_ev": 0.466, "largest_force_left_ev_angstrom": 0.261, "structure_from_learned_potential": {"lattice_angstrom": [[9.567, 5.524, 0.0], [-9.567, 5.524, 0.0], [0.0, 0.0, 52.112]], "sites_fractional": [["Ga", 0.001, 0.4909, 0.541], ["Ga", 0.1663, 0.8278, 0.5311], ["Ga", 0.0065, 0.0012, 0.5414], ["Ga", 0.167, 0.3339, 0.5313], ["Ga", 0.3428, 0.673, 0.542], ["Ga", 0.3377, 0.1674, 0.5392], ["Ga", 0.4882, 0.4844, 0.5415], ["Ga", 0.6698, 0.8273, 0.5408], ["Ga", 0.4952, 0.0013, 0.5406], ["Ga", 0.6716, 0.3311, 0.5404], ["Ga", 0.8284, 0.6599, 0.5312], ["Ga", 0.8245, 0.1482, 0.541], ["N", 0.1685, 0.6606, 0.5274], ["N", 0.3293, 0.9977, 0.5251], ["N", 0.1691, 0.1664, 0.5261], ["N", 0.3334, 0.5039, 0.5261], ["N", 0.5056, 0.8368, 0.5275], ["N", 0.5048, 0.331, 0.5264], ["N", 0.658, 0.6547, 0.5267], ["N", 0.8376, 0.9905, 0.5267], ["N", 0.6665, 0.1629, 0.5271], ["N", 0.84, 0.4983, 0.5262], ["N", 0.9983, 0.8302, 0.5262], ["N", 0.9928, 0.3225, 0.5266], ["Ga", 0.1674, 0.663, 0.4886], ["Ga", 0.336, 0.0023, 0.4878], ["Ga", 0.1671, 0.1648, 0.4882], ["Ga", 0.3359, 0.5029, 0.4883], ["Ga", 0.5012, 0.8347, 0.4899], ["Ga", 0.5015, 0.3339, 0.4893], ["Ga", 0.6627, 0.6656, 0.4885], ["Ga", 0.8335, 0.9989, 0.4895], ["Ga", 0.6666, 0.1659, 0.4896], ["Ga", 0.8335, 0.4969, 0.4882], ["Ga", 0.9997, 0.835, 0.4873], ["Ga", 0.9964, 0.3309, 0.4884], ["N", 0.0, 0.5, 0.4763], ["N", 0.1667, 0.8333, 0.4763], ["N", 0.0, 0.0, 0.4763], ["N", 0.1667, 0.3333, 0.4763], ["N", 0.3333, 0.6667, 0.4763], ["N", 0.3333, 0.1667, 0.4763], ["N", 0.5, 0.5, 0.4763], ["N", 0.6667, 0.8333, 0.4763], ["N", 0.5, 0.0, 0.4763], ["N", 0.6667, 0.3333, 0.4763], ["N", 0.8333, 0.6667, 0.4763], ["N", 0.8333, 0.1667, 0.4763], ["Ga", 0.0, 0.5, 0.4387], ["Ga", 0.1667, 0.8333, 0.4387], ["Ga", 0.0, 0.0, 0.4387], ["Ga", 0.1667, 0.3333, 0.4387], ["Ga", 0.3333, 0.6667, 0.4387], ["Ga", 0.3333, 0.1667, 0.4387], ["Ga", 0.5, 0.5, 0.4387], ["Ga", 0.6667, 0.8333, 0.4387], ["Ga", 0.5, 0.0, 0.4387], ["Ga", 0.6667, 0.3333, 0.4387], ["Ga", 0.8333, 0.6667, 0.4387], ["Ga", 0.8333, 0.1667, 0.4387], ["N", 0.1667, 0.6667, 0.4264], ["N", 0.3333, 1.0, 0.4264], ["N", 0.1667, 0.1667, 0.4264], ["N", 0.3333, 0.5, 0.4264], ["N", 0.5, 0.8333, 0.4264], ["N", 0.5, 0.3333, 0.4264], ["N", 0.6667, 0.6667, 0.4264], ["N", 0.8333, 1.0, 0.4264], ["N", 0.6667, 0.1667, 0.4264], ["N", 0.8333, 0.5, 0.4264], ["N", 0.0, 0.8333, 0.4264], ["N", 1.0, 0.3333, 0.4264], ["Ga", 0.1667, 0.6667, 0.3889], ["Ga", 0.3333, 1.0, 0.3889], ["Ga", 0.1667, 0.1667, 0.3889], ["Ga", 0.3333, 0.5, 0.3889], ["Ga", 0.5, 0.8333, 0.3889], ["Ga", 0.5, 0.3333, 0.3889], ["Ga", 0.6667, 0.6667, 0.3889], ["Ga", 0.8333, 1.0, 0.3889], ["Ga", 0.6667, 0.1667, 0.3889], ["Ga", 0.8333, 0.5, 0.3889], ["Ga", 0.0, 0.8333, 0.3889], ["Ga", 1.0, 0.3333, 0.3889], ["N", 0.0, 0.5, 0.3766], ["N", 0.1667, 0.8333, 0.3766], ["N", 0.0, 0.0, 0.3766], ["N", 0.1667, 0.3333, 0.3766], ["N", 0.3333, 0.6667, 0.3766], ["N", 0.3333, 0.1667, 0.3766], ["N", 0.5, 0.5, 0.3766], ["N", 0.6667, 0.8333, 0.3766], ["N", 0.5, 0.0, 0.3766], ["N", 0.6667, 0.3333, 0.3766], ["N", 0.8333, 0.6667, 0.3766], ["N", 0.8333, 0.1667, 0.3766], ["Ga", 0.0, 0.5, 0.3391], ["Ga", 0.1667, 0.8333, 0.3391], ["Ga", 0.0, 0.0, 0.3391], ["Ga", 0.1667, 0.3333, 0.3391], ["Ga", 0.3333, 0.6667, 0.3391], ["Ga", 0.3333, 0.1667, 0.3391], ["Ga", 0.5, 0.5, 0.3391], ["Ga", 0.6667, 0.8333, 0.3391], ["Ga", 0.5, 0.0, 0.3391], ["Ga", 0.6667, 0.3333, 0.3391], ["Ga", 0.8333, 0.6667, 0.3391], ["Ga", 0.8333, 0.1667, 0.3391], ["N", 0.1667, 0.6667, 0.3268], ["N", 0.3333, 1.0, 0.3268], ["N", 0.1667, 0.1667, 0.3268], ["N", 0.3333, 0.5, 0.3268], ["N", 0.5, 0.8333, 0.3268], ["N", 0.5, 0.3333, 0.3268], ["N", 0.6667, 0.6667, 0.3268], ["N", 0.8333, 1.0, 0.3268], ["N", 0.6667, 0.1667, 0.3268], ["N", 0.8333, 0.5, 0.3268], ["N", 0.0, 0.8333, 0.3268], ["N", 1.0, 0.3333, 0.3268], ["H", 0.3333, 1.0, 0.3072], ["H", 0.1667, 0.1667, 0.3072], ["H", 0.3333, 0.5, 0.3072], ["H", 0.5, 0.8333, 0.3072], ["H", 0.6667, 0.6667, 0.3072], ["H", 0.6667, 0.1667, 0.3072], ["H", 0.8333, 0.5, 0.3072], ["H", 0.0, 0.8333, 0.3072], ["H", 1.0, 0.3333, 0.3072], ["Ga", 0.9963, 0.4981, 0.9995], ["Ga", 0.1621, 0.8291, 0.0079], ["Ga", 0.0038, 0.0023, 0.9998], ["Ga", 0.1649, 0.3291, 0.0015], ["Ga", 0.3297, 0.6643, 0.9949], ["Ga", 0.334, 0.1663, 0.0075], ["Ga", 0.5008, 0.4957, 0.9981], ["Ga", 0.6721, 0.8303, 0.9983], ["Ga", 0.4955, 0.9937, 0.9971], ["Ga", 0.6656, 0.334, 0.9993], ["Ga", 0.8292, 0.6597, 0.9986], ["Ga", 0.8331, 0.166, 0.0065], ["N", 0.1673, 0.6644, 0.0122], ["N", 0.3322, 0.9975, 0.013], ["N", 0.1672, 0.1646, 0.014], ["N", 0.3332, 0.4994, 0.0101], ["N", 0.4996, 0.8291, 0.0102], ["N", 0.5002, 0.3313, 0.0134], ["N", 0.6643, 0.6617, 0.0119], ["N", 0.8374, 0.0003, 0.0125], ["N", 0.6624, 0.1632, 0.011], ["N", 0.8305, 0.4954, 0.0128], ["N", 0.9964, 0.8334, 0.0125], ["N", 0.0003, 0.3326, 0.0135], ["Ga", 0.1676, 0.6636, 0.0502], ["Ga", 0.3352, 0.9998, 0.0515], ["Ga", 0.1651, 0.1664, 0.0513], ["Ga", 0.3349, 0.5016, 0.0486], ["Ga", 0.4997, 0.8317, 0.0481], ["Ga", 0.5024, 0.3362, 0.0508], ["Ga", 0.6662, 0.666, 0.0491], ["Ga", 0.8329, 0.9979, 0.0504], ["Ga", 0.6643, 0.1665, 0.0499], ["Ga", 0.8332, 0.4999, 0.0497], ["Ga", 0.9968, 0.8327, 0.0505], ["Ga", 0.0011, 0.3348, 0.0509], ["N", 0.0, 0.5, 0.0621], ["N", 0.1667, 0.8333, 0.0621], ["N", 0.0, 0.0, 0.0621], ["N", 0.1667, 0.3333, 0.0621], ["N", 0.3333, 0.6667, 0.0621], ["N", 0.3333, 0.1667, 0.0621], ["N", 0.5, 0.5, 0.0621], ["N", 0.6667, 0.8333, 0.0621], ["N", 0.5, 0.0, 0.0621], ["N", 0.6667, 0.3333, 0.0621], ["N", 0.8333, 0.6667, 0.0621], ["N", 0.8333, 0.1667, 0.0621], ["Ga", 0.0, 0.5, 0.0997], ["Ga", 0.1667, 0.8333, 0.0997], ["Ga", 0.0, 0.0, 0.0997], ["Ga", 0.1667, 0.3333, 0.0997], ["Ga", 0.3333, 0.6667, 0.0997], ["Ga", 0.3333, 0.1667, 0.0997], ["Ga", 0.5, 0.5, 0.0997], ["Ga", 0.6667, 0.8333, 0.0997], ["Ga", 0.5, 0.0, 0.0997], ["Ga", 0.6667, 0.3333, 0.0997], ["Ga", 0.8333, 0.6667, 0.0997], ["Ga", 0.8333, 0.1667, 0.0997], ["N", 0.1667, 0.6667, 0.112], ["N", 0.3333, 1.0, 0.112], ["N", 0.1667, 0.1667, 0.112], ["N", 0.3333, 0.5, 0.112], ["N", 0.5, 0.8333, 0.112], ["N", 0.5, 0.3333, 0.112], ["N", 0.6667, 0.6667, 0.112], ["N", 0.8333, 1.0, 0.112], ["N", 0.6667, 0.1667, 0.112], ["N", 0.8333, 0.5, 0.112], ["N", 0.0, 0.8333, 0.112], ["N", 1.0, 0.3333, 0.112], ["Ga", 0.1667, 0.6667, 0.1495], ["Ga", 0.3333, 1.0, 0.1495], ["Ga", 0.1667, 0.1667, 0.1495], ["Ga", 0.3333, 0.5, 0.1495], ["Ga", 0.5, 0.8333, 0.1495], ["Ga", 0.5, 0.3333, 0.1495], ["Ga", 0.6667, 0.6667, 0.1495], ["Ga", 0.8333, 1.0, 0.1495], ["Ga", 0.6667, 0.1667, 0.1495], ["Ga", 0.8333, 0.5, 0.1495], ["Ga", 0.0, 0.8333, 0.1495], ["Ga", 1.0, 0.3333, 0.1495], ["N", 0.0, 0.5, 0.1618], ["N", 0.1667, 0.8333, 0.1618], ["N", 0.0, 0.0, 0.1618], ["N", 0.1667, 0.3333, 0.1618], ["N", 0.3333, 0.6667, 0.1618], ["N", 0.3333, 0.1667, 0.1618], ["N", 0.5, 0.5, 0.1618], ["N", 0.6667, 0.8333, 0.1618], ["N", 0.5, 0.0, 0.1618], ["N", 0.6667, 0.3333, 0.1618], ["N", 0.8333, 0.6667, 0.1618], ["N", 0.8333, 0.1667, 0.1618], ["Ga", 0.0, 0.5, 0.1994], ["Ga", 0.1667, 0.8333, 0.1994], ["Ga", 0.0, 0.0, 0.1994], ["Ga", 0.1667, 0.3333, 0.1994], ["Ga", 0.3333, 0.6667, 0.1994], ["Ga", 0.3333, 0.1667, 0.1994], ["Ga", 0.5, 0.5, 0.1994], ["Ga", 0.6667, 0.8333, 0.1994], ["Ga", 0.5, 0.0, 0.1994], ["Ga", 0.6667, 0.3333, 0.1994], ["Ga", 0.8333, 0.6667, 0.1994], ["Ga", 0.8333, 0.1667, 0.1994], ["N", 0.1667, 0.6667, 0.2116], ["N", 0.3333, 1.0, 0.2116], ["N", 0.1667, 0.1667, 0.2116], ["N", 0.3333, 0.5, 0.2116], ["N", 0.5, 0.8333, 0.2116], ["N", 0.5, 0.3333, 0.2116], ["N", 0.6667, 0.6667, 0.2116], ["N", 0.8333, 1.0, 0.2116], ["N", 0.6667, 0.1667, 0.2116], ["N", 0.8333, 0.5, 0.2116], ["N", 0.0, 0.8333, 0.2116], ["N", 1.0, 0.3333, 0.2116], ["H", 0.3333, 1.0, 0.2312], ["H", 0.1667, 0.1667, 0.2312], ["H", 0.3333, 0.5, 0.2312], ["H", 0.5, 0.8333, 0.2312], ["H", 0.6667, 0.6667, 0.2312], ["H", 0.6667, 0.1667, 0.2312], ["H", 0.8333, 0.5, 0.2312], ["H", 0.0, 0.8333, 0.2312], ["H", 1.0, 0.3333, 0.2312], ["O", 0.7087, 0.3593, 0.5743], ["Ca", 0.7634, 0.3458, 0.6574], ["O", 0.3377, 0.1651, 0.5734], ["Ca", 0.2365, 0.9611, 0.5943], ["O", 0.1218, 0.0366, 0.7578], ["O", 0.6702, 0.1478, 0.6229], ["O", 0.3844, 0.7866, 0.6921], ["O", 0.9881, 0.6583, 0.8005], ["Ca", 0.5311, 0.1361, 0.9259], ["O", 0.0723, 0.6283, 0.7379], ["O", 0.6271, 0.0422, 0.8069], ["Ca", 0.6485, 0.5094, 0.7053], ["Ca", 0.1735, 0.5085, 0.7519], ["Ca", 0.1786, 0.603, 0.6032], ["Ca", 0.0425, 0.713, 0.6489], ["Ca", 0.3066, 0.0254, 0.7734], ["O", 0.1726, 0.9018, 0.6811], ["Ca", 0.1238, 0.4375, 0.9394], ["O", 0.4057, 0.6315, 0.7406], ["O", 0.0569, 0.9177, 0.85], ["O", 0.5396, 0.5768, 0.6767], ["O", 0.2322, 0.2857, 0.6772], ["Ca", 0.1309, 0.0723, 0.6549], ["O", 0.4592, 0.9215, 0.8404], ["Ca", 0.8551, 0.2013, 0.8244], ["Ca", 0.5206, 0.855, 0.7289], ["O", 0.6503, 0.0504, 0.665], ["Ca", 0.5631, 0.3779, 0.8805], ["O", 0.0959, 0.1765, 0.9273], ["Ca", 0.5306, 0.2401, 0.6], ["O", 0.8327, 0.1319, 0.8683], ["Ca", 0.9178, 0.4893, 0.7094], ["O", 0.5795, 0.3888, 0.9252], ["O", 0.3121, 0.6639, 0.9599], ["O", 0.6567, 0.8136, 0.6296], ["O", 0.2416, 0.4448, 0.7875], ["O", 0.652, 0.4439, 0.6275], ["Ca", 0.716, 0.6496, 0.6472], ["Ca", 0.5988, 0.999, 0.8756], ["O", 0.9644, 0.4598, 0.6299], ["Ca", 0.3528, 0.4937, 0.7042], ["Ca", 0.2301, 0.2473, 0.5953], ["O", 0.7404, 0.0079, 0.7487], ["B", 0.571, 0.3972, 0.9511], ["Ca", 0.8703, 0.9645, 0.8531], ["Ca", 0.941, 0.8133, 0.6913], ["O", 0.4238, 0.4423, 0.5743], ["Ca", 0.2154, 0.8277, 0.9412], ["O", 0.0092, 0.4685, 0.5751], ["Ca", 0.7191, 0.1942, 0.768], ["Ca", 0.189, 0.1785, 0.7183], ["O", 0.9333, 0.4187, 0.8387], ["Ca", 0.5747, 0.9287, 0.5941], ["O", 0.8462, 0.5803, 0.6757], ["Ca", 0.4461, 0.4895, 0.7662], ["O", 0.747, 0.3414, 0.7346], ["O", 0.536, 0.25, 0.6829], ["Ca", 0.879, 0.8287, 0.939], ["Ca", 0.1605, 0.0542, 0.8978], ["O", 0.1321, 0.2803, 0.9676], ["Ca", 0.8243, 0.9976, 0.6575], ["Ca", 0.8848, 0.2681, 0.6024], ["O", 0.9919, 0.1569, 0.6281], ["Ca", 0.2262, 0.8086, 0.7163], ["Ca", 0.8083, 0.5199, 0.8267], ["Ca", 0.0095, 0.8798, 0.8016], ["O", 0.0437, 0.03, 0.9648], ["B", 0.1884, 0.0237, 0.8419], ["O", 0.4635, 0.9354, 0.635], ["O", 0.6335, 0.0017, 0.9169], ["Ca", 0.4934, 0.622, 0.5989], ["Ca", 0.8947, 0.1848, 0.7147], ["O", 0.5911, 0.1993, 0.8785], ["B", 0.5729, 0.9426, 0.8267], ["O", 0.0839, 0.744, 0.6076], ["O", 0.8198, 0.691, 0.7253], ["O", 0.012, 0.7251, 0.9207], ["O", 0.0008, 0.4838, 0.9659], ["Ca", 0.0807, 0.5138, 0.8071], ["Ca", 0.865, 0.9431, 0.6002], ["O", 0.2371, 0.0217, 0.8173], ["O", 0.4286, 0.3696, 0.7282], ["Ca", 0.44, 0.3423, 0.6561], ["Ca", 0.7313, 0.911, 0.7916], ["O", 0.9319, 0.3557, 0.9158], ["Ca", 0.5205, 0.2234, 0.7274], ["O", 0.1017, 0.2997, 0.7346], ["O", 0.2755, 0.1253, 0.8591], ["O", 0.9366, 0.3383, 0.6835], ["O", 0.8498, 0.659, 0.9651], ["O", 0.9372, 0.0524, 0.8118], ["Ca", 0.863, 0.5336, 0.5992], ["B", 0.5973, 0.0438, 0.6408], ["Ca", 0.5326, 0.8408, 0.9453], ["O", 0.6385, 0.3337, 0.9644], ["O", 0.9272, 0.8541, 0.6481], ["O", 0.4556, 0.9792, 0.9636], ["O", 0.9075, 0.9155, 0.8973], ["B", 0.5778, 0.3403, 0.7946], ["O", 0.4585, 0.0085, 0.5744], ["Ca", 0.4157, 0.0041, 0.6751], ["O", 0.6386, 0.4702, 0.7837], ["Ca", 0.8636, 0.5039, 0.9372], ["Ca", 0.0978, 0.3665, 0.6535], ["O", 0.7757, 0.5332, 0.8708], ["Ca", 0.8716, 0.1181, 0.9099], ["Ca", 0.8556, 0.6049, 0.7631], ["O", 0.939, 0.0156, 0.6986], ["O", 0.3075, 0.1562, 0.6263], ["O", 0.6505, 0.8825, 0.8348], ["O", 0.7118, 0.8502, 0.9646], ["Ca", 0.4582, 0.1215, 0.836], ["O", 0.5034, 0.4552, 0.9639], ["O", 0.4066, 0.9871, 0.7372], ["Ca", 0.8394, 0.3479, 0.8766], ["O", 0.3061, 0.5428, 0.6305], ["O", 0.8034, 0.0965, 0.5748], ["B", 0.0935, 0.161, 0.9528], ["O", 0.3048, 0.0113, 0.9188], ["Ca", 0.0754, 0.2194, 0.7788], ["Ca", 0.9478, 0.7404, 0.8815], ["Ca", 0.4608, 0.7298, 0.6559], ["O", 0.3647, 0.6962, 0.5766], ["O", 0.6745, 0.7975, 0.5751], ["O", 0.0483, 0.0044, 0.5754], ["O", 0.5912, 0.3325, 0.821], ["O", 0.8191, 0.786, 0.7785], ["O", 0.5109, 0.2191, 0.7799], ["Ca", 0.8825, 0.9038, 0.7422], ["O", 0.9293, 0.3103, 0.786]]}, "structure_after_r2scan": {"lattice_angstrom": [[9.567, 5.524, 0.0], [-9.567, 5.524, 0.0], [0.0, 0.0, 52.112]], "sites_fractional": [["Ga", 0.0014, 0.4955, 0.5405], ["Ga", 0.1706, 0.8325, 0.5339], ["Ga", 0.0036, 0.0066, 0.5411], ["Ga", 0.1665, 0.3338, 0.5314], ["Ga", 0.3412, 0.6706, 0.5415], ["Ga", 0.3372, 0.1654, 0.5392], ["Ga", 0.4882, 0.4845, 0.5416], ["Ga", 0.6689, 0.8281, 0.5414], ["Ga", 0.4916, 0.9955, 0.5394], ["Ga", 0.6721, 0.3373, 0.5398], ["Ga", 0.8291, 0.6603, 0.5322], ["Ga", 0.8228, 0.1513, 0.5411], ["N", 0.1693, 0.6643, 0.5271], ["N", 0.3299, 0.9994, 0.5244], ["N", 0.17, 0.1673, 0.5257], ["N", 0.3338, 0.5019, 0.5258], ["N", 0.5053, 0.8335, 0.5268], ["N", 0.5026, 0.3311, 0.5261], ["N", 0.6592, 0.6562, 0.5272], ["N", 0.8342, 0.9932, 0.5266], ["N", 0.6635, 0.1647, 0.5273], ["N", 0.8412, 0.5005, 0.525], ["N", 0.9999, 0.8331, 0.5276], ["N", 0.9931, 0.3248, 0.5269], ["Ga", 0.1676, 0.6648, 0.4891], ["Ga", 0.3351, 0.0017, 0.4878], ["Ga", 0.1675, 0.1651, 0.4883], ["Ga", 0.3359, 0.5027, 0.4885], ["Ga", 0.5013, 0.8339, 0.4898], ["Ga", 0.5008, 0.3336, 0.4894], ["Ga", 0.6628, 0.6656, 0.4891], ["Ga", 0.8327, 0.999, 0.4897], ["Ga", 0.6659, 0.1662, 0.4899], ["Ga", 0.8339, 0.4979, 0.488], ["Ga", 0.0006, 0.8353, 0.4883], ["Ga", 0.9963, 0.3313, 0.4888], ["N", 0.0, 0.5, 0.4763], ["N", 0.1667, 0.8333, 0.4763], ["N", 0.0, 0.0, 0.4763], ["N", 0.1667, 0.3333, 0.4763], ["N", 0.3333, 0.6667, 0.4763], ["N", 0.3333, 0.1667, 0.4763], ["N", 0.5, 0.5, 0.4763], ["N", 0.6667, 0.8333, 0.4763], ["N", 0.5, 0.0, 0.4763], ["N", 0.6667, 0.3333, 0.4763], ["N", 0.8333, 0.6667, 0.4763], ["N", 0.8333, 0.1667, 0.4763], ["Ga", 0.0, 0.5, 0.4387], ["Ga", 0.1667, 0.8333, 0.4387], ["Ga", 0.0, 0.0, 0.4387], ["Ga", 0.1667, 0.3333, 0.4387], ["Ga", 0.3333, 0.6667, 0.4387], ["Ga", 0.3333, 0.1667, 0.4387], ["Ga", 0.5, 0.5, 0.4387], ["Ga", 0.6667, 0.8333, 0.4387], ["Ga", 0.5, 0.0, 0.4387], ["Ga", 0.6667, 0.3333, 0.4387], ["Ga", 0.8333, 0.6667, 0.4387], ["Ga", 0.8333, 0.1667, 0.4387], ["N", 0.1667, 0.6667, 0.4264], ["N", 0.3333, 1.0, 0.4264], ["N", 0.1667, 0.1667, 0.4264], ["N", 0.3333, 0.5, 0.4264], ["N", 0.5, 0.8333, 0.4264], ["N", 0.5, 0.3333, 0.4264], ["N", 0.6667, 0.6667, 0.4264], ["N", 0.8333, 1.0, 0.4264], ["N", 0.6667, 0.1667, 0.4264], ["N", 0.8333, 0.5, 0.4264], ["N", 0.0, 0.8333, 0.4264], ["N", 1.0, 0.3333, 0.4264], ["Ga", 0.1667, 0.6667, 0.3889], ["Ga", 0.3333, 1.0, 0.3889], ["Ga", 0.1667, 0.1667, 0.3889], ["Ga", 0.3333, 0.5, 0.3889], ["Ga", 0.5, 0.8333, 0.3889], ["Ga", 0.5, 0.3333, 0.3889], ["Ga", 0.6667, 0.6667, 0.3889], ["Ga", 0.8333, 1.0, 0.3889], ["Ga", 0.6667, 0.1667, 0.3889], ["Ga", 0.8333, 0.5, 0.3889], ["Ga", 0.0, 0.8333, 0.3889], ["Ga", 1.0, 0.3333, 0.3889], ["N", 0.0, 0.5, 0.3766], ["N", 0.1667, 0.8333, 0.3766], ["N", 0.0, 0.0, 0.3766], ["N", 0.1667, 0.3333, 0.3766], ["N", 0.3333, 0.6667, 0.3766], ["N", 0.3333, 0.1667, 0.3766], ["N", 0.5, 0.5, 0.3766], ["N", 0.6667, 0.8333, 0.3766], ["N", 0.5, 0.0, 0.3766], ["N", 0.6667, 0.3333, 0.3766], ["N", 0.8333, 0.6667, 0.3766], ["N", 0.8333, 0.1667, 0.3766], ["Ga", 0.0, 0.5, 0.3391], ["Ga", 0.1667, 0.8333, 0.3391], ["Ga", 0.0, 0.0, 0.3391], ["Ga", 0.1667, 0.3333, 0.3391], ["Ga", 0.3333, 0.6667, 0.3391], ["Ga", 0.3333, 0.1667, 0.3391], ["Ga", 0.5, 0.5, 0.3391], ["Ga", 0.6667, 0.8333, 0.3391], ["Ga", 0.5, 0.0, 0.3391], ["Ga", 0.6667, 0.3333, 0.3391], ["Ga", 0.8333, 0.6667, 0.3391], ["Ga", 0.8333, 0.1667, 0.3391], ["N", 0.1667, 0.6667, 0.3268], ["N", 0.3333, 1.0, 0.3268], ["N", 0.1667, 0.1667, 0.3268], ["N", 0.3333, 0.5, 0.3268], ["N", 0.5, 0.8333, 0.3268], ["N", 0.5, 0.3333, 0.3268], ["N", 0.6667, 0.6667, 0.3268], ["N", 0.8333, 1.0, 0.3268], ["N", 0.6667, 0.1667, 0.3268], ["N", 0.8333, 0.5, 0.3268], ["N", 0.0, 0.8333, 0.3268], ["N", 1.0, 0.3333, 0.3268], ["H", 0.3333, 1.0, 0.3072], ["H", 0.1667, 0.1667, 0.3072], ["H", 0.3333, 0.5, 0.3072], ["H", 0.5, 0.8333, 0.3072], ["H", 0.6667, 0.6667, 0.3072], ["H", 0.6667, 0.1667, 0.3072], ["H", 0.8333, 0.5, 0.3072], ["H", 0.0, 0.8333, 0.3072], ["H", 1.0, 0.3333, 0.3072], ["Ga", 0.9971, 0.5015, 0.999], ["Ga", 0.1636, 0.8312, 0.0071], ["Ga", 0.0052, 0.0066, 0.9991], ["Ga", 0.1665, 0.3334, 0.0015], ["Ga", 0.3326, 0.6682, 0.9948], ["Ga", 0.3352, 0.1692, 0.0066], ["Ga", 0.5017, 0.4998, 0.9978], ["Ga", 0.6726, 0.8345, 0.9975], ["Ga", 0.4955, 0.9971, 0.9967], ["Ga", 0.6668, 0.3383, 0.9983], ["Ga", 0.8301, 0.6642, 0.9978], ["Ga", 0.834, 0.1686, 0.0057], ["N", 0.1687, 0.6669, 0.0122], ["N", 0.3328, 0.0004, 0.0131], ["N", 0.1686, 0.1678, 0.0138], ["N", 0.3349, 0.5026, 0.0105], ["N", 0.5014, 0.8337, 0.0103], ["N", 0.5013, 0.3344, 0.0131], ["N", 0.6652, 0.6661, 0.0117], ["N", 0.8389, 0.0034, 0.0124], ["N", 0.6639, 0.1672, 0.0106], ["N", 0.8312, 0.4996, 0.0125], ["N", 0.9987, 0.8374, 0.012], ["N", 0.0006, 0.3355, 0.0133], ["Ga", 0.1678, 0.6641, 0.0499], ["Ga", 0.335, 0.0001, 0.0511], ["Ga", 0.1653, 0.1666, 0.0509], ["Ga", 0.3353, 0.5022, 0.0485], ["Ga", 0.5, 0.8322, 0.0479], ["Ga", 0.5025, 0.3364, 0.0503], ["Ga", 0.6663, 0.6666, 0.0488], ["Ga", 0.8331, 0.9983, 0.05], ["Ga", 0.6644, 0.167, 0.0494], ["Ga", 0.8331, 0.5004, 0.0492], ["Ga", 0.997, 0.8331, 0.05], ["Ga", 0.0009, 0.335, 0.0505], ["N", 0.0, 0.5, 0.0621], ["N", 0.1667, 0.8333, 0.0621], ["N", 0.0, 0.0, 0.0621], ["N", 0.1667, 0.3333, 0.0621], ["N", 0.3333, 0.6667, 0.0621], ["N", 0.3333, 0.1667, 0.0621], ["N", 0.5, 0.5, 0.0621], ["N", 0.6667, 0.8333, 0.0621], ["N", 0.5, 0.0, 0.0621], ["N", 0.6667, 0.3333, 0.0621], ["N", 0.8333, 0.6667, 0.0621], ["N", 0.8333, 0.1667, 0.0621], ["Ga", 0.0, 0.5, 0.0997], ["Ga", 0.1667, 0.8333, 0.0997], ["Ga", 0.0, 0.0, 0.0997], ["Ga", 0.1667, 0.3333, 0.0997], ["Ga", 0.3333, 0.6667, 0.0997], ["Ga", 0.3333, 0.1667, 0.0997], ["Ga", 0.5, 0.5, 0.0997], ["Ga", 0.6667, 0.8333, 0.0997], ["Ga", 0.5, 0.0, 0.0997], ["Ga", 0.6667, 0.3333, 0.0997], ["Ga", 0.8333, 0.6667, 0.0997], ["Ga", 0.8333, 0.1667, 0.0997], ["N", 0.1667, 0.6667, 0.112], ["N", 0.3333, 1.0, 0.112], ["N", 0.1667, 0.1667, 0.112], ["N", 0.3333, 0.5, 0.112], ["N", 0.5, 0.8333, 0.112], ["N", 0.5, 0.3333, 0.112], ["N", 0.6667, 0.6667, 0.112], ["N", 0.8333, 1.0, 0.112], ["N", 0.6667, 0.1667, 0.112], ["N", 0.8333, 0.5, 0.112], ["N", 0.0, 0.8333, 0.112], ["N", 1.0, 0.3333, 0.112], ["Ga", 0.1667, 0.6667, 0.1495], ["Ga", 0.3333, 1.0, 0.1495], ["Ga", 0.1667, 0.1667, 0.1495], ["Ga", 0.3333, 0.5, 0.1495], ["Ga", 0.5, 0.8333, 0.1495], ["Ga", 0.5, 0.3333, 0.1495], ["Ga", 0.6667, 0.6667, 0.1495], ["Ga", 0.8333, 1.0, 0.1495], ["Ga", 0.6667, 0.1667, 0.1495], ["Ga", 0.8333, 0.5, 0.1495], ["Ga", 0.0, 0.8333, 0.1495], ["Ga", 1.0, 0.3333, 0.1495], ["N", 0.0, 0.5, 0.1618], ["N", 0.1667, 0.8333, 0.1618], ["N", 0.0, 0.0, 0.1618], ["N", 0.1667, 0.3333, 0.1618], ["N", 0.3333, 0.6667, 0.1618], ["N", 0.3333, 0.1667, 0.1618], ["N", 0.5, 0.5, 0.1618], ["N", 0.6667, 0.8333, 0.1618], ["N", 0.5, 0.0, 0.1618], ["N", 0.6667, 0.3333, 0.1618], ["N", 0.8333, 0.6667, 0.1618], ["N", 0.8333, 0.1667, 0.1618], ["Ga", 0.0, 0.5, 0.1994], ["Ga", 0.1667, 0.8333, 0.1994], ["Ga", 0.0, 0.0, 0.1994], ["Ga", 0.1667, 0.3333, 0.1994], ["Ga", 0.3333, 0.6667, 0.1994], ["Ga", 0.3333, 0.1667, 0.1994], ["Ga", 0.5, 0.5, 0.1994], ["Ga", 0.6667, 0.8333, 0.1994], ["Ga", 0.5, 0.0, 0.1994], ["Ga", 0.6667, 0.3333, 0.1994], ["Ga", 0.8333, 0.6667, 0.1994], ["Ga", 0.8333, 0.1667, 0.1994], ["N", 0.1667, 0.6667, 0.2116], ["N", 0.3333, 1.0, 0.2116], ["N", 0.1667, 0.1667, 0.2116], ["N", 0.3333, 0.5, 0.2116], ["N", 0.5, 0.8333, 0.2116], ["N", 0.5, 0.3333, 0.2116], ["N", 0.6667, 0.6667, 0.2116], ["N", 0.8333, 1.0, 0.2116], ["N", 0.6667, 0.1667, 0.2116], ["N", 0.8333, 0.5, 0.2116], ["N", 0.0, 0.8333, 0.2116], ["N", 1.0, 0.3333, 0.2116], ["H", 0.3333, 1.0, 0.2312], ["H", 0.1667, 0.1667, 0.2312], ["H", 0.3333, 0.5, 0.2312], ["H", 0.5, 0.8333, 0.2312], ["H", 0.6667, 0.6667, 0.2312], ["H", 0.6667, 0.1667, 0.2312], ["H", 0.8333, 0.5, 0.2312], ["H", 0.0, 0.8333, 0.2312], ["H", 1.0, 0.3333, 0.2312], ["O", 0.7098, 0.3977, 0.5724], ["Ca", 0.7608, 0.3763, 0.6578], ["O", 0.3372, 0.155, 0.5733], ["Ca", 0.2905, 0.9834, 0.6011], ["O", 0.1131, 0.0775, 0.756], ["O", 0.6496, 0.1928, 0.6174], ["O", 0.3988, 0.8551, 0.6914], ["O", 0.9846, 0.6901, 0.7992], ["Ca", 0.5413, 0.1683, 0.9241], ["O", 0.0769, 0.6713, 0.7351], ["O", 0.6299, 0.081, 0.8081], ["Ca", 0.6434, 0.552, 0.7039], ["Ca", 0.1751, 0.5541, 0.7512], ["Ca", 0.1777, 0.6204, 0.6027], ["Ca", 0.0378, 0.7513, 0.6477], ["Ca", 0.3045, 0.0823, 0.7718], ["O", 0.1693, 0.9433, 0.6795], ["Ca", 0.1297, 0.4521, 0.9394], ["O", 0.4061, 0.6715, 0.7397], ["O", 0.0578, 0.9433, 0.8484], ["O", 0.5317, 0.6169, 0.6764], ["O", 0.227, 0.3194, 0.6766], ["Ca", 0.1276, 0.1086, 0.6542], ["O", 0.4594, 0.9522, 0.8406], ["Ca", 0.8635, 0.2352, 0.8243], ["Ca", 0.517, 0.8986, 0.7297], ["O", 0.6494, 0.1097, 0.6596], ["Ca", 0.5728, 0.4045, 0.8756], ["O", 0.0959, 0.1935, 0.9272], ["Ca", 0.5288, 0.3104, 0.5986], ["O", 0.8409, 0.1624, 0.868], ["Ca", 0.9139, 0.5328, 0.7087], ["O", 0.5956, 0.4178, 0.9248], ["O", 0.3201, 0.6693, 0.9601], ["O", 0.653, 0.8569, 0.6302], ["O", 0.2426, 0.4833, 0.7862], ["O", 0.6364, 0.5061, 0.623], ["Ca", 0.7118, 0.6933, 0.6474], ["Ca", 0.6044, 0.0313, 0.875], ["O", 0.9547, 0.4849, 0.6286], ["Ca", 0.3446, 0.5207, 0.7054], ["Ca", 0.2139, 0.2373, 0.5929], ["O", 0.7368, 0.046, 0.7492], ["B", 0.5794, 0.4158, 0.9504], ["Ca", 0.8739, 0.9931, 0.8526], ["Ca", 0.9375, 0.8524, 0.6902], ["O", 0.4292, 0.4365, 0.5746], ["Ca", 0.2262, 0.8623, 0.939], ["O", 0.0037, 0.4844, 0.5748], ["Ca", 0.7124, 0.2295, 0.7692], ["Ca", 0.1738, 0.209, 0.7169], ["O", 0.9385, 0.4525, 0.838], ["Ca", 0.5845, 0.9458, 0.5944], ["O", 0.8411, 0.6196, 0.6738], ["Ca", 0.4488, 0.5326, 0.7664], ["O", 0.7505, 0.3623, 0.7332], ["O", 0.5398, 0.3003, 0.681], ["Ca", 0.8817, 0.8455, 0.9377], ["Ca", 0.1678, 0.0851, 0.8962], ["O", 0.1357, 0.2927, 0.9676], ["Ca", 0.8168, 0.043, 0.6583], ["Ca", 0.8768, 0.2903, 0.6019], ["O", 0.9846, 0.1865, 0.6282], ["Ca", 0.2287, 0.8594, 0.7155], ["Ca", 0.8152, 0.5572, 0.8272], ["Ca", 0.0069, 0.9127, 0.8008], ["O", 0.0465, 0.0422, 0.9641], ["B", 0.1912, 0.0472, 0.8404], ["O", 0.453, 0.9783, 0.6319], ["O", 0.6351, 0.0223, 0.9165], ["Ca", 0.4925, 0.6209, 0.5998], ["Ca", 0.8882, 0.2339, 0.7166], ["O", 0.6081, 0.2326, 0.88], ["B", 0.5744, 0.976, 0.8271], ["O", 0.0955, 0.7737, 0.6067], ["O", 0.8202, 0.7261, 0.7242], ["O", 0.0194, 0.7518, 0.9207], ["O", 0.9998, 0.4923, 0.9656], ["Ca", 0.08, 0.5484, 0.806], ["Ca", 0.8675, 0.9608, 0.6033], ["O", 0.2339, 0.0479, 0.8152], ["O", 0.4334, 0.4081, 0.7286], ["Ca", 0.4316, 0.3871, 0.6554], ["Ca", 0.7321, 0.949, 0.7914], ["O", 0.9428, 0.3799, 0.9153], ["Ca", 0.5254, 0.264, 0.7242], ["O", 0.1074, 0.3487, 0.7327], ["O", 0.282, 0.1446, 0.8577], ["O", 0.9309, 0.376, 0.6832], ["O", 0.8467, 0.672, 0.9644], ["O", 0.9401, 0.0857, 0.8111], ["Ca", 0.8698, 0.5679, 0.5984], ["B", 0.5868, 0.0934, 0.6361], ["Ca", 0.5343, 0.8565, 0.944], ["O", 0.6423, 0.3459, 0.9636], ["O", 0.9263, 0.8921, 0.6456], ["O", 0.4508, 0.9869, 0.9636], ["O", 0.913, 0.9413, 0.8966], ["B", 0.5746, 0.3838, 0.8001], ["O", 0.4259, 0.9548, 0.5716], ["Ca", 0.4155, 0.0519, 0.6727], ["O", 0.6403, 0.5065, 0.7869], ["Ca", 0.8703, 0.5247, 0.9361], ["Ca", 0.0932, 0.3997, 0.6535], ["O", 0.7906, 0.5645, 0.8711], ["Ca", 0.8743, 0.141, 0.9095], ["Ca", 0.8484, 0.6419, 0.7635], ["O", 0.9313, 0.0534, 0.6981], ["O", 0.3115, 0.1924, 0.6267], ["O", 0.6537, 0.9169, 0.8346], ["O", 0.7122, 0.8661, 0.964], ["Ca", 0.4601, 0.1498, 0.8305], ["O", 0.5051, 0.4659, 0.9637], ["O", 0.4068, 0.037, 0.7378], ["Ca", 0.8524, 0.3808, 0.8766], ["O", 0.3042, 0.5773, 0.6324], ["O", 0.7927, 0.1111, 0.575], ["B", 0.0956, 0.1748, 0.9526], ["O", 0.3121, 0.0478, 0.9182], ["Ca", 0.076, 0.2592, 0.7775], ["Ca", 0.9591, 0.7707, 0.8811], ["Ca", 0.4556, 0.7675, 0.6562], ["O", 0.3503, 0.662, 0.5755], ["O", 0.6748, 0.8067, 0.5759], ["O", 0.0361, 0.041, 0.5748], ["O", 0.5838, 0.3852, 0.827], ["O", 0.8138, 0.8203, 0.7774], ["O", 0.5076, 0.2557, 0.7874], ["Ca", 0.8746, 0.9393, 0.7413], ["O", 0.9271, 0.3435, 0.7856]]}, "definitions": "The barrier for holes is the channel's valence edge less the insulator's, and that for electrons is the insulator's conduction edge less the channel's. By our own rule, the glass's valence edge passes over one filled level for every 20 anions, which in oxides usually puts it 0.2 to 0.7 eV under the highest, and with nitrogen can put it further. Its conduction edge passes over up to as many empty levels that are spread over fewer than ten atoms.", "run_times": ["r²SCAN and HSE06 on the channel's crystal (4 atoms): 11 s on 16 vCPUs (Intel Xeon).", "melt, quench and vibrations of the glass with PET-MAD, 6 runs (115 atoms): 970 to 2,468 s each on 4 vCPUs (AMD EPYC, Intel Xeon).", "r²SCAN relaxation of the glass in the DFT code, 6 runs (115 atoms): 126 to 881 s each on 16 vCPUs (AMD EPYC).", "levels of the glass in the DFT code, once with HSE06 and twice with dielectric-dependent PBE0, 6 runs (115 atoms): 357 to 658 s each on 16 vCPUs (AMD EPYC, Intel Xeon).", "melt and quench of the insulator on the channel with PET-MAD, 10 runs (298 atoms): 792 to 4,414 s each on 16 vCPUs (AMD EPYC, Intel Xeon).", "r²SCAN relaxation of the stack in the DFT code, 10 runs (388 atoms): 609 to 1,426 s each on 16 vCPUs (AMD EPYC, Intel Xeon)."]}